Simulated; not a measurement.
{"formula": "AgGa2Sn2", "space_group": "P4/mbm", "property": "orbital make-up of the electronic states", "method": {"name": "r²SCAN, with Löwdin's projections of the states", "program": "our DFT code", "known_error": "In our tests on 61 crystals, our DFT code and VASP agreed within 0.05 eV on a centre and 1 point on a share nine times in ten, but another choice of orbitals often changes a share by 10 to 60% of itself, and typically moves a centre by 0.1 eV, or by 0.3 for an early metal's d and 0.7 for a metal's p."}, "notes": ["Our DFT code projects the states on free atoms' orbitals, made orthogonal by Löwdin's method, and our own script averages over energy, so counts and shares are approximate.", "A shell's centre is the mean energy of the middle 80% of its filled states, over all its element's atoms, and its marks are the means around their 10% and 90% points. Its count includes its share of the bonds, so a formally empty shell has one too.", "Energies are from the Fermi level, and states are counted down to −12 eV, or −17 for Ga 4s, Ga 4p, Sn 5s and Sn 5p. A shell may have gaps between its marks, so its centre is a mean and needn't be a level. Weight in a distant band can pull a mark far out, and the centre too.", "Densities of states are of both spins, and are converged to about 5%, except beside narrow peaks and in dips. Those at the Fermi level are averaged over about 0.1 eV, so beside a steep edge they take in its tail.", "The rest of the states lies in shells that aren't named, such as most elements' outer s, or in no orbital, as between the atoms. Most metals' empty p shells aren't projected on, so their neighbours' counts and shares take in part of that weight.", "These states are calculated without spin–orbit coupling, which would split Sn 5p.", "The remaining notes are on the crystal's structure and ground state.", "r²SCAN puts grey tin, the reference for Sn, about 0.1 eV per atom too far below white tin, the metal (against the real difference in Mehl et al., arXiv:2010.07168). So a metal's formation energy can be about 0.1 eV too high for each Sn atom, as our fit to measured intermetallics also finds, with a wide scatter. That changes its energy above the hull only where elemental Sn is a competing phase."], "values": {"filled_shells": {"Ag 4d": {"electrons_per_atom": 9.8, "centre_eV": -5.01, "lower_mark_eV": -5.9, "upper_mark_eV": -4.1}, "Ga 4s": {"electrons_per_atom": 1.3, "centre_eV": -5.99, "lower_mark_eV": -10.0, "upper_mark_eV": -1.4}, "Ga 4p": {"electrons_per_atom": 2.1, "centre_eV": -4.02, "lower_mark_eV": -8.9, "upper_mark_eV": -0.6}, "Sn 5s": {"electrons_per_atom": 1.6, "centre_eV": -6.41, "lower_mark_eV": -10.0, "upper_mark_eV": -1.7}, "Sn 5p": {"electrons_per_atom": 2.2, "centre_eV": -3.42, "lower_mark_eV": -8.3, "upper_mark_eV": -0.5}}, "states_at_the_fermi_level_per_eV_per_atom": 0.41, "mean_states_per_eV_per_atom_in_ranges_from_the_fermi_level": {"−1.5 to 0 eV": 0.41, "−0.3 to 0 eV": 0.45, "0 to 0.3 eV": 0.4, "0 to 1.5 eV": 0.39}, "shares_at_the_fermi_level_percent": {"Sn 5p": 39, "Ga 4p": 31, "Ga 4s": 10, "Sn 5s": 10, "Ag 4d": 3, "the rest": 8}, "states_at_the_fermi_level_per_eV_per_atom_of_its_element": {"Ag 4d": 0.058, "Ga 4s": 0.099, "Ga 4p": 0.32, "Sn 5s": 0.098, "Sn 5p": 0.4}}, "structure": {"cell": {"a": 7.079, "c": 4.345}, "sites": [["Ag", "2a", 0, 0, 0], ["Ga", "4g", 0.1298, 0.6298, 0], ["Sn", "4h", 0.3168, 0.8168, 0.5]], "relaxed_in": "r²SCAN", "starting_structure": "a calculated one from the Alexandria database"}, "ground_state": {"method": "r²SCAN", "program": "our DFT code", "energy_above_hull_meV_per_atom": 192, "magnetic_order": "none"}, "notes_on_the_results": {"notes": ["Within 1.5 eV of the Fermi level the density of states, per eV and atom and averaged over about 0.1 eV, is highest (0.48) at +1.05 eV. Within 1.5 eV of the Fermi level it is lowest (0.31) at +0.55 eV."]}, "run_times": {"this_property": ["Our DFT code, r²SCAN single point with density of states (10 atoms, 200 k-points, 1,500-point k-mesh for the density of states): 25 s on 16 vCPUs (Intel Xeon)."]}}